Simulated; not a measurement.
{"formula": "KCe2NbO6", "space_group": "C2/m", "property": "refractive index and optical absorption", "method": {"name": "r²SCAN+U by independent particles, moved to HSE06's gap, without excitons, local fields, phonons or spin–orbit coupling", "program": "dft", "known_error": "We have no test on magnets, and in our tests on 54 other crystals with direct gaps over 1.2 eV, it missed the refractive index measured below the gap by 3% on average."}, "notes": ["Spin–orbit coupling, which is left out, splits a partly filled f shell, and may change the gap and this spectrum markedly.", "The onsets share the error of HSE06's gap. We have no test on such magnets, and in our tests on 44 magnetic insulators of 3d metals HSE06 missed the measured gap by 0.7 eV on average.", "Coordinates of k are in the reciprocal axes of the conventional cell.", "The remaining notes are on the crystal's structure and ground state.", "In our tests on UO₂, CeO₂ and CeF₃, the gap in r²SCAN+U was about 1 to 3 eV too narrow (against the measured gaps in Chen and Kaltsoyannis, J. Phys. Chem. C 126, 11426, 2022; Lukens et al., Chemical Science, 2023; and Itoh et al., Journal of Luminescence, 2009).", "r²SCAN+U can choose the wrong magnetic order, or give one to a crystal that really has none."], "caution": "Some of these results are doubtful; see the notes after them.", "values": {"refractive_index_at_long_wavelengths": 1.97, "electronic_permittivity": 3.9, "refractive_index_at_589_nm": 2.03, "refractive_index_at_589_nm_by_polarisation": {"along b": 2.02, "along c": 2.02, "perpendicular to the bc plane": 2.05}, "birefringence_at_long_wavelengths": 0.017, "birefringence_at_589_nm": 0.03, "abbe_number": 19, "onset_of_direct_absorption_at_1_per_μm_eV": 2.87, "onset_above_band_gap_eV": 0.04, "onset_of_direct_absorption_at_10_per_μm_eV": 6.2, "direct_absorption_at_589_nm_per_μm": 0, "efficiency_of_an_ideal_solar_cell_0.5_μm_thick_by_direct_absorption_percent": 5.8}, "structure": {"cell": {"a": 12.633, "b": 5.743, "c": 8.832, "beta": 105.78}, "sites": [["K", "4i", 0.1151, 0, 0.4807], ["Ce", "4i", 0.1294, 0, 0.9286], ["Ce", "4i", 0.4103, 0, 0.7935], ["Nb", "4i", 0.3414, 0, 0.2975], ["O", "4g", 0, 0.2511, 0], ["O", "4i", 0.3239, 0, 0.4971], ["O", "8j", 0.0477, 0.2688, 0.7067], ["O", "8j", 0.237, 0.2323, 0.1694]], "relaxed_in": "r²SCAN+U (U = 1 eV on Ce)", "starting_structure": "a guess, made by putting other elements into another crystal's structure, and relaxing or resizing it with learned potentials"}, "ground_state": {"method": "r²SCAN+U", "program": "dft", "energy_above_hull_meV_per_atom": 0, "magnetic_order": "antiferromagnetic", "kind_of_order_is_decided_in_this_method": false}, "notes_on_the_results": {"notes": ["Every transition is moved up by 1.54 eV, which makes the least direct gap 2.87 eV, as in HSE06. The band gap in HSE06 is 2.83 eV, and without phonons nothing is absorbed between the two.", "The transition across r²SCAN+U's least direct gap, at the zone-boundary point k = (0, 0, 0.5), is weak: its Kane energy 2|p|²/m is 0.02 eV, as a mean over polarisations. No transition at that point up to 3.0 eV higher has a mean Kane energy of 1 eV.", "Some polarisation reaches 1 per μm at 2.87 eV, and at 3.00 eV all of them do, a spread of 0.13 eV. The first polarisation lies nearly perpendicular to the bc plane and the last at 16° from c, 83° apart.", "Up to 10 eV, the mean ε₂, smoothed by 0.1 eV, has peaks of 0.75 at 3.1 eV and 5.0 at 7.8 eV.", "Sunlight (AM1.5G) offers 2.9 mA/cm² above the band gap of 2.83 eV, of which a film 500 nm thick on a mirror, with no reflection at its front, absorbs 2.5. With only the radiative loss of a perfect absorber with that gap, a film's efficiency would be 5.8%. That is as uncertain as the absorption near the edge.", "The shift exceeds the gap that it corrects, so the strength of the absorption near the edge is uncertain. Where that absorption is strong, the index is uncertain too, even at long wavelengths. In a magnet one shift for all transitions is crude, and those within an ion's own shell, which colour many such crystals, are missing. r²SCAN+U misplaces the f levels of Ce, so the transitions from or to them are unreliable.", "The remaining notes are on the crystal's structure and ground state.", "The magnetic order is undecided, since the lowest states are too close to rank with confidence.", "The gap depends on the order: in r²SCAN+U and on the same k-points, another state, with a net moment of 1.0 μB per formula unit, has a gap that is 0.06 eV narrower."]}, "run_times": {"this_property": ["HSE06 single point with band energies, with its SCF unconverged, 2 runs (20 atoms, 24 k-points, bands at 7 k-points, spin-polarised): 2.5 to 3.4 min each on 16 vCPUs (Intel Xeon).", "PBEsol+U single point, with its SCF unconverged, 2 runs (20 atoms, 12 k-points, spin-polarised): 4.9 to 14 min each on 4 vCPUs (Intel Xeon).", "PBEsol+U single point (20 atoms, 12 k-points, spin-polarised): 5.0 min on 16 vCPUs (Intel Xeon).", "PBEsol+U single point (20 atoms, 12 k-points, spin-polarised): 86 s on 4 vCPUs (Intel Xeon).", "PBEsol+U search for the lowest filling of the orbitals (20 atoms, 12 k-points, spin-polarised, light settings): 2.2 min on 4 vCPUs (Intel Xeon).", "HSE06 single point with band energies (20 atoms, 24 k-points, bands at 7 k-points, spin-polarised): 13 min on 16 vCPUs (Intel Xeon).", "r²SCAN+U single point with independent-particle optics, 2 runs (20 atoms, 144 k-points, spin-polarised): 5.3 min (1 k-point for the optics, 85 empty bands) and 50 min (123 empty bands, k·p interpolation between the k-points) on 16 vCPUs (Intel Xeon).", "Together these used 23 vCPU-hours."]}}